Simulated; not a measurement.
{"formula": "CaZn3V4O12", "space_group": "P-1", "property": "electric field gradients and quadrupole couplings", "method": {"name": "r²SCAN+U (U = 1 eV on V)", "program": "dft", "known_error": "In our tests on 74 crystals, none a known magnet or with a U, 83 quadrupole couplings lay typically 10% from the measured ones, but small ones can be far off, and in four salts with nearly degenerate d orbitals Fe's Mössbauer splittings were mostly 1.6 to 3 times too large."}, "notes": ["The gradients are for atoms at rest. Vzz is the tensor's principal value of largest size. A coupling is the size of eQVzz/h, for the isotope's tabulated quadrupole moment Q (Stone, IAEA, INDC(NDS)-0833, 2021). A site's number counts its element's sites in the structure's order.", "The gradients are those of the magnetic state, whose order, uneven filling of the orbitals or slight distortion can give a site a gradient or an asymmetry that the structure's symmetry forbids. Where it makes a site's atoms differ, the largest is given. An NQR line leaves out the hyperfine field of that order, which would split it.", "The remaining notes are on the crystal's structure and ground state.", "The crystal's structure is within 0.1 Å of space group R-3.", "r²SCAN+U can choose the wrong magnetic order, or give one to a crystal that really has none.", "A U can give moments to a compound with one d electron that really has none, as it does the metal SrVO₃, and VO₂, whose ions really pair.", "With a U, an order of the d orbitals can distort a crystal far more than it really does."], "caution": "Some of these results are doubtful; see the notes after them.", "values": {"sites": {"Ca": {"Vzz_1e21_V_per_m2": -0.47, "asymmetry": 0.3, "isotope": "43Ca", "quadrupole_coupling_size_MHz": 0.465, "highest_NQR_line_MHz": 0.099}, "Zn1": {"Vzz_1e21_V_per_m2": 14.9, "asymmetry": 0.31, "isotope": "67Zn", "quadrupole_coupling_size_MHz": 44.0, "highest_NQR_line_MHz": 13.0}, "Zn2": {"Vzz_1e21_V_per_m2": 15.3, "asymmetry": 0.41, "isotope": "67Zn", "quadrupole_coupling_size_MHz": 45.2, "highest_NQR_line_MHz": 13.2}, "Zn3": {"Vzz_1e21_V_per_m2": 14.9, "asymmetry": 0.19, "isotope": "67Zn", "quadrupole_coupling_size_MHz": 43.9, "highest_NQR_line_MHz": 13.1}, "V1": {"Vzz_1e21_V_per_m2": -3.5, "asymmetry": 0.85, "Vzz_axis": "towards a neighbouring O", "isotope": "51V", "quadrupole_coupling_size_MHz": 4.4, "highest_NQR_line_MHz": 0.87}, "V2": {"Vzz_1e21_V_per_m2": 2.8, "asymmetry": 0.7, "Vzz_axis": "at 18° to its shortest bond (to O)", "isotope": "51V", "quadrupole_coupling_size_MHz": 3.53, "highest_NQR_line_MHz": 0.716}, "V3": {"Vzz_1e21_V_per_m2": 3.31, "asymmetry": 0.5, "Vzz_axis": "at 21° to its shortest bond (to O)", "isotope": "51V", "quadrupole_coupling_size_MHz": 4.16, "highest_NQR_line_MHz": 0.87}, "V4": {"Vzz_1e21_V_per_m2": 9.07, "asymmetry": 0.09, "Vzz_axis": "at 44° to its shortest bond (to O)", "isotope": "51V", "quadrupole_coupling_size_MHz": 11.4, "highest_NQR_line_MHz": 2.44}, "O1": {"Vzz_1e21_V_per_m2": -2.19, "asymmetry": 0.77, "isotope": "17O", "quadrupole_coupling_size_MHz": 1.36, "highest_NQR_line_MHz": 0.372}, "O2": {"Vzz_1e21_V_per_m2": -3.64, "asymmetry": 0.21, "isotope": "17O", "quadrupole_coupling_size_MHz": 2.25, "highest_NQR_line_MHz": 0.67}, "O3": {"Vzz_1e21_V_per_m2": -2.53, "asymmetry": 0.49, "isotope": "17O", "quadrupole_coupling_size_MHz": 1.57, "highest_NQR_line_MHz": 0.45}, "O4": {"Vzz_1e21_V_per_m2": -2.19, "asymmetry": 0.83, "isotope": "17O", "quadrupole_coupling_size_MHz": 1.36, "highest_NQR_line_MHz": 0.37}, "O5": {"Vzz_1e21_V_per_m2": -2.74, "asymmetry": 0.49, "isotope": "17O", "quadrupole_coupling_size_MHz": 1.69, "highest_NQR_line_MHz": 0.487}, "O6": {"Vzz_1e21_V_per_m2": -3.3, "asymmetry": 0.43, "isotope": "17O", "quadrupole_coupling_size_MHz": 2.04, "highest_NQR_line_MHz": 0.592}}}, "structure": {"cell": {"a": 6.355, "b": 6.359, "c": 6.374, "alpha": 109.54, "beta": 109.45, "gamma": 109.22}, "sites": [["Ca", "1a", 0, 0, 0], ["Zn", "1e", 0.5, 0.5, 0], ["Zn", "1f", 0.5, 0, 0.5], ["Zn", "1g", 0, 0.5, 0.5], ["V", "1b", 0, 0, 0.5], ["V", "1c", 0, 0.5, 0], ["V", "1d", 0.5, 0, 0], ["V", "1h", 0.5, 0.5, 0.5], ["O", "2i", 0.1063, 0.2888, 0.7994], ["O", "2i", 0.185, 0.4822, 0.3021], ["O", "2i", 0.1995, 0.8907, 0.7101], ["O", "2i", 0.2887, 0.7977, 0.1042], ["O", "2i", 0.3033, 0.181, 0.4834], ["O", "2i", 0.4808, 0.3034, 0.1828]], "relaxed_in": "r²SCAN+U (U = 1 eV on V)", "starting_structure": "a calculated one from the Open Quantum Materials Database"}, "ground_state": {"method": "r²SCAN+U", "program": "dft", "energy_above_hull_meV_per_atom": 67, "magnetic_order": "ferromagnetic"}, "notes_on_the_results": {"notes": ["By Löwdin's projections, V1's d orbitals hold 3.18 electrons, and dxy + dx²−y² − (dxz + dyz)/2 − dz² is −0.27, with z along the axis of Vzz; V3's d orbitals hold 3.18 electrons, and dxy + dx²−y² − (dxz + dyz)/2 − dz² is +0.46, with z along the axis of Vzz; V4's d orbitals hold 3.16 electrons, and dxy + dx²−y² − (dxz + dyz)/2 − dz² is +0.58, with z along the axis of Vzz. These counts move charge from anions to cations, so they compare only between sites with like neighbours, and to about 0.03 electron. A positive imbalance makes Vzz more positive, but uneven p orbitals, which aren't counted, often outweigh it.", "Where the asymmetry is near 1, Vzz's sign and axis say little.", "The remaining notes are on the crystal's structure and ground state.", "The crystal's relaxation began in space group Im-3 with 20 atoms in the primitive cell, and didn't keep that symmetry.", "The electrons with a U may settle in several states, and this is the lowest that a search found in this cell."]}, "run_times": {"this_property": ["r²SCAN+U single point with electric field gradients (20 atoms, 320 k-points, spin-polarised): 79 s on 16 vCPUs (AMD EPYC).", "r²SCAN+U single point (20 atoms, 320 k-points, spin-polarised): 1.8 min on 16 vCPUs (AMD EPYC).", "Together these used 50 vCPU-minutes."]}}